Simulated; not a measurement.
{"formula": "Zr6Ir7Al16", "space_group": "Fm-3m", "property": "relaxed structure and formation energy", "method": {"name": "r²SCAN", "program": "dft", "known_error": "On alloys and other crystals with few anions or none in our tests, it missed measured formation enthalpies by 0.05 eV per atom and volumes by 1.5% on average. Its competing phases and elements may have used one too. Put on one zero, their energies agreed within 0.13 meV per atom in nine of ten, but about one magnetic run in fifty ended in another state."}, "notes": ["A learned potential took the relaxation's first steps, and DFT finished it. No distortion of lower symmetry was looked for, except any that an order of spins or orbitals brings, so the crystal may be unstable against one.", "The values with spin–orbit coupling rest on a further run, with no atom moved and the spins started along c. All the others leave it out.", "The hull is built from a list of measured and predicted phases of these elements, in the same method. Most of those were relaxed by a learned potential and then loosely by DFT, which in a few left the potential's cell as it was.", "In our tests the cohesive energies of 22 transition metals missed by 0.4 eV per atom on average, and a compound carries its elements' errors in proportion.", "The states at the Fermi level are averaged over about 0.1 eV.", "A label such as Ir1 counts that element's sites, in the structure's order.", "The formation energy is relative to ω-Zr (lower in r²SCAN than its usual form), fcc Ir and fcc Al.", "Our list of phases has no other structure of this formula, so none was compared."], "caution": "Some of these results are doubtful; see the notes after them.", "structure": {"cell": {"a": 12.288}, "sites": [["Zr", "24e", 0.3107, 0, 0], ["Ir", "4a", 0, 0, 0], ["Ir", "24d", 0, 0.25, 0.25], ["Al", "32f", 0.1198, 0.1198, 0.1198], ["Al", "32f", 0.3364, 0.3364, 0.3364]], "relaxed_in": "r²SCAN", "before_relaxation": {"source": "a calculated one from the Materials Project", "space_group": "Fm-3m", "cell": {"a": 12.288}, "sites": [["Zr", "24e", 0.3103, 0, 0], ["Ir", "4a", 0, 0, 0], ["Ir", "24d", 0, 0.25, 0.25], ["Al", "32f", 0.1197, 0.1197, 0.1197], ["Al", "32f", 0.3368, 0.3368, 0.3368]]}}, "values": {"formation_energy_eV_per_atom": -0.944, "energy_above_hull_meV_per_atom": 0, "cohesive_energy_eV_per_atom": 5.82, "band_gap_eV": 0.0, "states_at_fermi_level_per_eV_per_atom": 0.32, "unenhanced_sommerfeld_coefficient_mJ_per_K2_per_mol_of_atoms": 0.76, "density_g_per_cm3": 8.32, "volume_Å3_per_atom": 15.99, "magnetic_order": "antiferromagnetic", "kind_of_order_is_decided_in_this_method": false, "net_moment_μB_per_formula_unit": 0.0, "formation_energy_with_spin_orbit_eV_per_atom": -0.941, "band_gap_with_spin_orbit_eV": 0.0, "states_at_fermi_level_with_spin_orbit_per_eV_per_atom": 0.35, "dimensions_of_bonding": 3, "is_polar": false, "nearest_neighbours_Å": {"Ir–Al": 2.51, "Zr–Al": 2.86}, "neighbours": {"Zr": "8 Al (4 at 2.86 and 4 at 3.14 Å), 4 Ir at 3.16 Å and 4 Zr at 3.29 Å", "Ir1": "8 Al at 2.55 Å [cube]", "Ir2": "8 Al (4 at 2.51 and 4 at 2.70 Å) and 4 Zr at 3.16 Å [icosahedron]", "Al1": "4 Ir (1 at 2.55 and 3 at 2.70 Å), 6 Al (3 at 2.77 and 3 at 2.94 Å) and 3 Zr at 3.14 Å", "Al2": "3 Ir at 2.51 Å, 6 Al (3 at 2.77 and 3 at 3.00 Å) and 3 Zr at 2.86 Å [icosahedron]"}, "lowest_mixture_of_other_formulas": [{"formula": "Zr2Ir3Al9", "space_group": "Cmcm", "share_of_atoms": 0.634, "formation_energy_eV_per_atom": -0.897, "structure_is_by_analogy": true}, {"formula": "Zr6Ir5Al7", "space_group": "P6_3/mcm", "share_of_atoms": 0.349, "formation_energy_eV_per_atom": -1.01, "structure_is_by_analogy": true}, {"formula": "IrAl", "space_group": "Pm-3m", "share_of_atoms": 0.017, "formation_energy_eV_per_atom": -1.037, "structure_is_from": "the Materials Project"}], "energy_above_that_mixture_meV_per_atom": -6}, "notes_on_the_results": {"notes": ["The relaxed crystal is itself among the listed phases, one from the Materials Project, and the Materials Project or the COD lists a sample in its space group.", "The magnetic order is undecided, since the lowest states are too close to rank with confidence. DFT often gives a metal weak moments that the real one lacks, so this one's may not be real."]}, "run_times": {"relaxation_and_ground_state": ["The learned potential PET-MAD, first guess at the structure, which DFT may not use (29 atoms): 13 s on 4 vCPUs (AMD EPYC).", "r²SCAN single point, 3 runs (29 atoms): from 8 s (4×4×4 k-mesh, light settings) to 21 s (4×4×4 k-mesh, spin-polarised, light settings) on 4 vCPUs (AMD EPYC), summing to 46 s.", "r²SCAN single point, 12 runs (spin-polarised): from 13 s (29 atoms, 4×4×4 k-mesh, light settings) to 84 s (58 atoms, 32 k-points, light settings) on 16 vCPUs (AMD EPYC), summing to 6.9 min.", "r²SCAN relaxation (29 atoms, 5×5×5 k-mesh, spin-polarised, 5 steps): 23 s on 16 vCPUs (AMD EPYC).", "r²SCAN single point with band energies (58 atoms, 108 k-points, bands at 39 k-points, spin-polarised): 2.0 min on 16 vCPUs (AMD EPYC).", "r²SCAN single point with density of states (58 atoms, 32 k-points, 256-point k-mesh for the density of states, spin-polarised): 74 s on 16 vCPUs (AMD EPYC).", "r²SCAN+SOC single point with density of states (58 atoms, 32 k-points, 256-point k-mesh for the density of states): 37 min on 16 vCPUs (AMD EPYC).", "Together these used 13 vCPU-hours."]}}